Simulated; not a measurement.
{"formula": "MnScWO6", "space_group": "P4_2nm", "property": "electric field gradients and quadrupole couplings", "method": {"name": "r²SCAN+U (U = 1.7 eV on Mn and 3 eV on W)", "program": "dft", "known_error": "In our tests on 74 crystals, none a known magnet or with a U, 83 quadrupole couplings lay typically 10% from the measured ones, but small ones can be far off, and in four salts with nearly degenerate d orbitals Fe's Mössbauer splittings were mostly 1.6 to 3 times too large."}, "notes": ["The gradients are for atoms at rest. Vzz is the tensor's principal value of largest size. A coupling is the size of eQVzz/h, for the isotope's tabulated quadrupole moment Q (Stone, IAEA, INDC(NDS)-0833, 2021). A site's number counts its element's sites in the structure's order.", "Spin–orbit coupling is left out, which can move the gradients at and beside W. In our tests it moved some heavy elements' by next to nothing, and Bi's in Bi₂Se₃ by over half.", "We haven't compared a gradient at W with measurement, so the known error doesn't cover it.", "The gradients are those of the magnetic state, whose order, uneven filling of the orbitals or slight distortion can give a site a gradient or an asymmetry that the structure's symmetry forbids. Where it makes a site's atoms differ, the largest is given. An NQR line leaves out the hyperfine field of that order, which would split it.", "The remaining notes are on the crystal's structure and ground state.", "In our tests on oxides, the gap in r²SCAN with a U missed measured ones by 0.5 eV on average, and was about as often too wide as too narrow.", "r²SCAN+U can choose the wrong magnetic order, or give one to a crystal that really has none."], "caution": "The crystal's structure or ground state is in some doubt; see the notes after the results.", "structure": {"cell": {"a": 4.743, "c": 9.043}, "sites": [["Mn", "2a", 0, 0, 0], ["Sc", "2a", 0, 0, 0.3311], ["W", "2a", 0, 0, 0.6645], ["O", "4c", 0.1841, 0.1841, 0.834], ["O", "4c", 0.1902, 0.1902, 0.5172], ["O", "4c", 0.2065, 0.2065, 0.1619]], "relaxed_in": "r²SCAN+U (U = 1.7 eV on Mn and 3 eV on W)", "starting_structure": "a calculated one from the Alexandria database"}, "values": {"sites": {"Mn": {"Vzz_1e21_V_per_m2": -8.64, "asymmetry": 0.24, "isotope": "55Mn", "quadrupole_coupling_size_MHz": 68.9, "highest_NQR_line_MHz": 20.4}, "Sc": {"Vzz_1e21_V_per_m2": -1.43, "asymmetry": 0.14, "Vzz_axis": "along c", "isotope": "45Sc", "quadrupole_coupling_size_MHz": 7.61, "highest_NQR_line_MHz": 1.63}, "W": {"Vzz_1e21_V_per_m2": -23.5, "asymmetry": 0.67}, "O1": {"Vzz_1e21_V_per_m2": 4.55, "asymmetry": 0.59, "isotope": "17O", "quadrupole_coupling_size_MHz": 2.82, "highest_NQR_line_MHz": 0.797}, "O2": {"Vzz_1e21_V_per_m2": -2.07, "asymmetry": 0.66, "isotope": "17O", "quadrupole_coupling_size_MHz": 1.28, "highest_NQR_line_MHz": 0.359}, "O3": {"Vzz_1e21_V_per_m2": 6.05, "asymmetry": 0.56, "isotope": "17O", "quadrupole_coupling_size_MHz": 3.74, "highest_NQR_line_MHz": 1.07}}}, "ground_state": {"method": "r²SCAN+U", "program": "dft", "energy_above_hull_meV_per_atom": 34, "magnetic_order": "antiferromagnetic"}, "notes_on_the_results": {"notes": ["The remaining notes are on the crystal's structure and ground state.", "The electrons with a U may settle in several states, and this is the lowest that a search found in this cell."]}, "run_times": {"this_property": ["r²SCAN+U single point with electric field gradients (36 atoms, 96 k-points, spin-polarised): 55 s on 16 vCPUs (AMD EPYC)."]}}